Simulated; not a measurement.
{"material": "amorphous SiO₂/largely crystalline HfO₂ with an oxide layer of 75% Dy and 25% Sm", "family": "dipole layers between amorphous silica and largely crystalline hafnia", "design": {"dopant": "Dy", "codopant": "Sm", "share": 25}, "added_cations_1e14_per_cm2": {"Dy": 5.44, "Sm": 1.81}, "method": "Learned potentials made this structure. NEP89 quenched the two films, and PET-MAD relaxed them, and then, with every mass set to 25 u, melted the middle of the stack at 5000 K, held it at 3200 K for 4.5 ps, cooled it to 1400 K in 9 ps and then to 100 K, and relaxed it. r²SCAN in our DFT code at 500 eV (PAW, Γ point, dipole correction) then relaxed it for up to 12 steps, towards 0.12 eV/Å. Atoms tagged 0 stayed where the potentials put them, and those tagged 2 moved as one body. The undoped stacks' and crystalline oxides' values were calculated beforehand in our DFT code, with the same PAW files. A threshold shift is the vacuum step of a blank, which is the same stack with a layer of HfO₂, less this stack's. The learned potential is poor for open 4f shells, so it melted Y in place of Dy, and only the DFT relaxation tells the two apart. There Dy is trivalent, with its 4f electrons held in the core, so their levels are left out of the gap. The learned potential is poor for open 4f shells, so it melted Y in place of Sm, and only the DFT relaxation tells the two apart. There Sm is trivalent, with its 4f electrons held in the core, so their levels are left out of the gap.", "check_against_measurements": "This method missed its check: for six elements, differences between mean shifts were 0.32 V off, where 0.25 was allowed and predicting no change gives 0.44. That supports a large change's direction, and not its size. The other quantities are unchecked. Measured with Dy alone, in other stacks: about −0.25 V from a 1 nm cap, of which an unknown share reached the interface (Van Elshocht et al., Journal of Vacuum Science and Technology B 27, 209, 2009). No measured shift was compared for Sm.", "limits": "There is no silicon channel, gate metal or fixed charge, and the layer was put at the interface by hand. The potentials have no explicit long-range electrostatics. PET-MAD's energies favour large dipoles more than r²SCAN's do, so it probably exaggerates differences between layers. The slab's free faces can set its gap. The melt's height is fixed by an assumed volume for each oxide, which the added thickness mostly repeats.", "note": "This is one small glass. Its step scatters from glass to glass by 0.6 to 1.2 V, depending on the layer, so only the mean of many is a prediction. A state's shares are as our DFT code divides it among the atoms, and another division would give other shares.", "caution": "Some of these results are doubtful; see the notes after them.", "zero_of_the_shifts": "The blank only adds HfO₂ to HfO₂, which should shift nothing, yet its vacuum step lies 0.26 ± 0.05 V from that of the stack with no layer, for an unknown cause. So the zero of these shifts is unsure by about that much, and those from the blank were mostly more negative than the measured ones.", "threshold_shift_of_all_cells_V": {"mean": -0.396, "standard_error": 0.062, "cells": 128, "mean_from_the_stack_with_no_layer": -0.131}, "r2SCAN": {"vacuum_step_hafnia_less_silica_eV": -0.348, "slab_gap_eV": 3.949, "highest_filled_state_shares": {"O": 0.94, "Si": 0.0, "Hf": 0.02, "Dy": 0.03, "Sm": 0.0}, "lowest_empty_state_shares": {"O": 0.62, "Si": 0.11, "Hf": 0.11, "Dy": 0.08, "Sm": 0.08}, "threshold_shift_V": -0.941, "largest_force_left_eV_per_angstrom": 0.169, "dopants": {"Dy": {"effective_coordination_number": 5.57, "oxygen_bond_angstrom": 2.274, "share_of_its_oxygens_on_Si": 0.32, "share_of_its_oxygens_on_Hf": 0.6}, "Sm": {"effective_coordination_number": 4.69, "oxygen_bond_angstrom": 2.309, "share_of_its_oxygens_on_Si": 0.27, "share_of_its_oxygens_on_Hf": 0.64}}, "Si_O_Si_bridges": 45, "oxygens_on_one_Si": 6, "O_O_bonds": 0}, "structure_from_the_learned_potentials": {"cell_angstrom": [10.5, 10.5, 29.0], "elements": "O O O Si O Si Si Si Si O O O Si O O Si O O Si O Si O O Si O Si O Si O Si O O O O O Si O O Si O Si O O O O O O Si O O O O O O O Si O Si Si Si Si O Si O O O O O Si O O O O Hf O Hf Hf O O O O O O O O O Hf Hf O O O Hf O Hf O O O O Hf O Hf O O O Hf O Hf Hf O O O O Hf Hf Hf O Hf Hf O Hf O O O Hf Hf Hf O O O Hf O Hf O O O O O O O O Hf O O O O O Dy Sm O O O O Dy O Dy Dy O Dy O O Sm O O Dy", "tags": "10100111100101111100001100001000111111010101001000010001111010110101010022122122122221112121112222212211211121221221111211112212122111212111122211111111111111111111", "positions_angstrom": [[2.85, 5.414, 10.423], [8.64, 5.703, 7.568], [2.217, 9.79, 9.173], [5.654, 4.928, 6.758], [6.681, 10.021, 8.867], [5.341, 0.353, 8.634], [0.234, 4.988, 13.028], [3.019, 5.73, 12.07], [1.706, 4.835, 9.362], [6.353, 4.644, 8.204], [8.553, 8.902, 7.449], [7.135, 2.01, 15.1], [1.719, 0.686, 8.548], [0.128, 9.654, 11.695], [7.102, 6.081, 11.609], [10.228, 0.334, 10.692], [4.564, 0.836, 10.004], [10.09, 1.717, 11.621], [2.967, 1.622, 5.979], [2.766, 3.223, 5.668], [8.082, 9.222, 8.947], [2.188, 3.916, 8.037], [7.83, 7.949, 9.905], [1.063, 2.574, 11.43], [8.873, 7.211, 5.42], [7.969, 4.474, 8.414], [9.904, 9.843, 5.408], [2.728, 4.519, 6.622], [9.525, 5.186, 11.998], [0.227, 0.651, 5.949], [0.451, 7.987, 6.79], [4.494, 1.259, 5.486], [7.495, 3.58, 12.556], [9.114, 10.295, 9.67], [8.223, 4.334, 9.984], [3.414, 8.807, 8.713], [0.907, 1.214, 9.855], [5.996, 8.436, 11.878], [8.563, 2.838, 6.026], [4.965, 1.618, 12.59], [8.208, 5.837, 5.997], [8.997, 0.008, 13.59], [2.876, 1.287, 7.574], [9.032, 0.091, 16.957], [8.455, 3.114, 7.64], [5.592, 3.574, 5.892], [1.472, 5.912, 12.569], [9.53, 8.482, 6.236], [0.432, 0.506, 7.565], [6.58, 5.996, 5.949], [1.726, 0.815, 5.287], [4.191, 8.258, 10.002], [4.114, 5.325, 6.883], [0.811, 6.047, 8.576], [7.326, 1.817, 5.611], [7.387, 7.67, 11.465], [3.761, 9.892, 12.109], [3.975, 0.994, 11.539], [4.406, 8.456, 11.577], [1.43, 6.865, 7.324], [9.704, 9.182, 13.028], [1.761, 5.754, 6.173], [8.028, 4.739, 11.564], [0.926, 3.756, 10.304], [8.563, 4.352, 5.341], [3.9, 4.779, 13.041], [5.712, 1.647, 7.725], [4.439, 9.718, 7.859], [5.797, 2.002, 6.154], [8.55, 8.178, 12.422], [2.737, 7.598, 7.954], [9.898, 2.016, 5.645], [8.306, 3.155, 21.899], [9.78, 10.154, 23.284], [10.239, 5.109, 14.561], [9.782, 3.154, 23.284], [1.943, 8.404, 22.181], [1.686, 1.902, 17.269], [0.576, 4.902, 23.652], [3.056, 6.654, 21.896], [9.711, 4.908, 19.606], [5.777, 6.656, 21.702], [8.635, 1.405, 23.712], [3.384, 4.904, 23.71], [8.304, 6.657, 21.9], [5.756, 2.585, 17.735], [5.251, 3.177, 19.673], [2.932, 5.196, 18.168], [0.575, 8.405, 23.655], [4.172, 6.768, 17.586], [5.776, 10.154, 21.703], [5.714, 10.263, 19.577], [9.953, 1.85, 19.268], [0.342, 6.608, 19.571], [0.53, 3.153, 21.696], [5.824, 1.404, 23.659], [3.058, 3.154, 21.896], [8.636, 8.406, 23.713], [4.53, 3.153, 23.286], [4.032, 1.936, 15.254], [7.193, 1.405, 22.188], [3.383, 1.405, 23.709], [1.189, 9.688, 17.685], [4.53, 5.156, 19.563], [7.195, 4.905, 22.186], [3.794, 10.421, 17.012], [3.825, 1.95, 17.276], [0.41, 0.651, 16.307], [0.527, 10.153, 21.697], [6.966, 4.549, 20.038], [0.528, 6.655, 21.697], [8.636, 4.907, 23.712], [5.556, 6.898, 19.377], [7.191, 8.406, 22.189], [1.945, 4.902, 22.181], [1.768, 1.192, 20.083], [1.158, 3.014, 19.282], [0.598, 10.05, 19.605], [6.646, 10.326, 17.817], [4.527, 10.154, 23.287], [1.763, 8.492, 20.076], [6.849, 6.729, 17.927], [1.779, 5.033, 20.052], [7.498, 1.529, 16.956], [1.944, 1.405, 22.18], [9.78, 6.655, 23.284], [9.759, 8.398, 19.426], [5.825, 4.904, 23.656], [9.189, 7.0, 16.732], [4.528, 6.653, 23.286], [5.779, 3.153, 21.702], [3.04, 8.606, 17.654], [3.223, 3.206, 18.917], [3.17, 8.27, 15.65], [3.382, 8.404, 23.708], [6.928, 8.454, 20.024], [0.575, 1.405, 23.652], [7.08, 1.657, 20.044], [10.106, 2.3, 15.477], [4.471, 1.247, 19.535], [8.538, 3.296, 19.591], [3.055, 10.154, 21.897], [8.304, 10.155, 21.9], [5.823, 8.404, 23.662], [2.142, 5.7, 15.352], [1.577, 6.941, 17.967], [5.478, 3.245, 13.978], [7.8, 5.31, 16.57], [3.616, 4.11, 16.589], [8.229, 3.33, 17.611], [4.468, 8.679, 19.198], [3.679, 7.234, 12.344], [8.191, 8.573, 17.928], [1.522, 0.279, 14.777], [1.461, 3.674, 15.635], [4.17, 6.152, 15.323], [2.53, 1.825, 11.611], [0.58, 7.092, 15.65], [0.066, 8.386, 14.089], [6.144, 5.11, 15.192], [3.512, 10.355, 14.719], [1.05, 4.318, 17.676], [0.81, 3.405, 12.893], [8.911, 2.084, 13.69]]}, "structure_after_r2SCAN": {"cell_angstrom": [10.5, 10.5, 29.0], "elements": "O O O Si O Si Si Si Si O O O Si O O Si O O Si O Si O O Si O Si O Si O Si O O O O O Si O O Si O Si O O O O O O Si O O O O O O O Si O Si Si Si Si O Si O O O O O Si O O O O Hf O Hf Hf O O O O O O O O O Hf Hf O O O Hf O Hf O O O O Hf O Hf O O O Hf O Hf Hf O O O O Hf Hf Hf O Hf Hf O Hf O O O Hf Hf Hf O O O Hf O Hf O O O O O O O O Hf O O O O O Dy Sm O O O O Dy O Dy Dy O Dy O O Sm O O Dy", "tags": "10100111100101111100001100001000111111010101001000010001111010110101010022122122122221112121112222212211211121221221111211112212122111212111122211111111111111111111", "positions_angstrom": [[2.908, 5.446, 10.294], [8.64, 5.703, 7.568], [2.247, 9.791, 9.154], [5.654, 4.928, 6.758], [6.681, 10.021, 8.867], [5.348, 0.35, 8.607], [0.246, 5.176, 12.91], [3.013, 5.781, 11.932], [1.715, 4.853, 9.33], [6.353, 4.644, 8.204], [8.553, 8.902, 7.449], [7.132, 2.084, 14.813], [1.719, 0.686, 8.548], [0.105, 9.679, 11.698], [7.039, 6.123, 11.545], [10.234, 0.372, 10.692], [4.58, 0.89, 9.946], [10.168, 1.789, 11.601], [2.967, 1.622, 5.979], [2.766, 3.223, 5.668], [8.082, 9.222, 8.947], [2.188, 3.916, 8.037], [7.856, 7.947, 9.891], [1.112, 2.669, 11.422], [8.873, 7.211, 5.42], [7.969, 4.474, 8.414], [9.904, 9.843, 5.408], [2.728, 4.519, 6.622], [9.456, 5.199, 11.967], [0.227, 0.651, 5.949], [0.451, 7.987, 6.79], [4.494, 1.259, 5.486], [7.386, 3.602, 12.406], [9.103, 10.32, 9.68], [8.236, 4.346, 9.962], [3.437, 8.816, 8.665], [0.921, 1.202, 9.843], [6.018, 8.521, 11.825], [8.563, 2.838, 6.026], [4.948, 1.559, 12.594], [8.208, 5.837, 5.997], [8.765, 0.116, 13.315], [2.876, 1.287, 7.574], [9.234, 0.312, 16.606], [8.455, 3.114, 7.64], [5.592, 3.574, 5.892], [1.42, 6.076, 12.255], [9.53, 8.482, 6.236], [0.432, 0.506, 7.565], [6.58, 5.996, 5.949], [1.726, 0.815, 5.287], [4.27, 8.248, 9.91], [4.114, 5.325, 6.883], [0.811, 6.047, 8.576], [7.326, 1.817, 5.611], [7.385, 7.697, 11.44], [3.736, 9.908, 11.936], [3.986, 1.038, 11.465], [4.435, 8.486, 11.479], [1.43, 6.865, 7.324], [9.596, 9.288, 12.994], [1.761, 5.754, 6.173], [7.964, 4.788, 11.506], [0.92, 3.787, 10.253], [8.563, 4.352, 5.341], [3.872, 4.746, 12.809], [5.712, 1.647, 7.725], [4.449, 9.733, 7.804], [5.797, 2.002, 6.154], [8.553, 8.136, 12.428], [2.737, 7.598, 7.954], [9.898, 2.016, 5.645], [8.651, 3.434, 21.325], [10.124, 10.433, 22.709], [10.268, 5.452, 14.426], [10.126, 3.433, 22.71], [2.287, 8.683, 21.606], [1.859, 2.086, 16.842], [0.92, 5.181, 23.077], [3.4, 6.933, 21.322], [10.105, 4.929, 19.124], [6.121, 6.935, 21.128], [8.979, 1.684, 23.138], [3.728, 5.183, 23.136], [8.649, 6.936, 21.326], [5.9, 2.778, 17.248], [5.512, 3.427, 19.166], [3.26, 5.427, 17.731], [0.92, 8.684, 23.08], [4.494, 7.028, 17.16], [6.12, 10.433, 21.128], [5.882, 10.413, 19.067], [10.197, 2.038, 18.769], [0.46, 6.778, 18.889], [0.874, 3.432, 21.122], [6.168, 1.683, 23.085], [3.402, 3.433, 21.321], [8.98, 8.685, 23.138], [4.874, 3.432, 22.712], [3.932, 2.168, 15.026], [7.537, 1.684, 21.613], [3.727, 1.684, 23.135], [1.365, 9.871, 17.14], [4.841, 5.382, 19.091], [7.539, 5.184, 21.612], [4.081, 10.541, 16.812], [3.952, 2.027, 17.03], [0.566, 0.85, 15.848], [0.871, 10.432, 21.123], [7.289, 4.89, 19.451], [0.872, 6.934, 21.123], [8.98, 5.186, 23.137], [5.972, 7.048, 18.816], [7.535, 8.685, 21.615], [2.289, 5.182, 21.606], [2.054, 1.508, 19.53], [1.348, 3.329, 18.795], [0.831, 10.397, 19.058], [6.834, 10.461, 17.341], [4.871, 10.433, 22.713], [2.208, 8.959, 19.428], [7.2, 7.045, 17.268], [2.053, 5.308, 19.508], [7.648, 1.687, 16.634], [2.288, 1.684, 21.606], [10.125, 6.934, 22.709], [10.087, 8.711, 19.092], [6.169, 5.183, 23.082], [9.865, 7.009, 17.023], [4.872, 6.932, 22.712], [6.123, 3.432, 21.128], [3.249, 8.786, 17.479], [3.474, 3.456, 18.452], [3.178, 8.433, 15.367], [3.727, 8.683, 23.134], [7.279, 8.698, 19.459], [0.919, 1.684, 23.077], [7.372, 1.919, 19.441], [10.23, 2.508, 15.081], [4.741, 1.493, 19.137], [8.778, 3.483, 19.061], [3.399, 10.434, 21.322], [8.648, 10.434, 21.325], [6.167, 8.683, 23.087], [2.343, 5.881, 14.747], [1.961, 7.122, 17.565], [5.48, 3.404, 13.902], [8.267, 5.491, 15.975], [3.956, 4.488, 16.072], [8.417, 3.542, 17.111], [4.782, 8.764, 18.895], [3.746, 7.251, 12.264], [8.542, 8.826, 17.561], [1.643, 0.51, 14.282], [1.876, 3.785, 15.165], [4.398, 6.403, 14.942], [2.575, 1.916, 11.526], [1.008, 7.336, 15.459], [-0.14, 8.679, 14.245], [6.382, 5.314, 14.751], [3.684, 10.491, 14.411], [1.386, 4.569, 17.131], [0.907, 3.608, 12.815], [8.855, 2.199, 13.467]]}, "notes_on_the_results": {"known_limit": "Where our DFT code holds a lanthanide's 4f shell in the core, it uses pslibrary's PAW files with an added f projector. That projector was set by agreement with VASP, so a repeat in VASP isn't wholly independent. "}, "run_times": ["melt and quench of 2 cells with the learned potential PET-MAD, 64 runs (164 atoms): 2,102 to 5,793 s each on 4 vCPUs (AMD EPYC, Intel Xeon).", "r²SCAN relaxation in our DFT code, 128 runs (164 atoms): 162 to 1,256 s each on 16 vCPUs (AMD EPYC, Intel Xeon).", "HSE06 single point in our DFT code, 4 runs (164 atoms): 432 to 1,277 s each on 16 vCPUs (AMD EPYC, Intel Xeon)."]}